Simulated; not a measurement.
{"formula": "LaY2Al2", "space_group": "P4/mbm", "property": "magnetic moments under pressure", "method": {"name": "r²SCAN, from cells of slightly less and more volume with the shape and atoms relaxed, at 0 K", "program": "dft", "known_error": "In our tests of r²SCAN on three strongly magnetic metals, the net moment's fall with pressure was within 12% of the measured one in two of them, but three times too small in YFe₂, and in 29 crystals whose d ln m/d ln V was 1 or more, another meta-GGA found no magnetic order in half, and typically differed by a factor of two in the rest."}, "caution": "The crystal's structure or ground state is in some doubt; see the notes after the results.", "values": {"log_moment_slope_with_log_volume": 3.19, "hydrostatic_bulk_modulus_GPa": 52.9}, "structure": {"cell": {"a": 8.583, "c": 3.699}, "sites": [["La", "2a", 0, 0, 0], ["Y", "4h", 0.1798, 0.6798, 0.5], ["Al", "4g", 0.3873, 0.8873, 0]], "relaxed_in": "r²SCAN", "starting_structure": "a calculated one from the Alexandria database"}, "ground_state": {"method": "r²SCAN", "program": "dft", "energy_above_hull_meV_per_atom": 71, "magnetic_order": "antiferromagnetic"}, "notes_on_the_results": {"notes": ["With 2% less and more volume (steps of 0.02 in ln V), and the shape and atoms relaxed, in the same magnetic order, the pressure changes by +1.10 and −1.02 GPa, which is a bulk modulus of 52.9 GPa. Each 1% of volume changes a by 0.27% and c by 0.45%.", "The integral of the spin density's size, which is 0.16 μB per atom, changes by −6.10% when squeezed and by +6.64% when stretched, so d ln m/d ln V is 3.19.", "The remaining notes are on the crystal's structure and ground state.", "DFT often gives a metal weak moments that the real one lacks, so this one's may not be real."]}, "run_times": {"this_property": ["r²SCAN relaxation in a fixed cell, 7 runs (10 atoms, 350 k-points, spin-polarised): from 19 s (1 step) to 62 s (2 steps) on 16 vCPUs (Intel Xeon), summing to 5.3 min."]}}